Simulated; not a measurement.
{"formula": "ScMg3Zr2", "space_group": "C2/m", "property": "Bader charges", "method": {"name": "r²SCAN, with Bader's analysis of the density", "program": "our DFT code", "known_error": "In our tests on over 100 crystals, our DFT code's and VASP's mean charges of an element differed by 0.01 e in the median, and by about 0.3 e at most, in perchlorates, where our DFT code's match a calculation with all the electrons."}, "notes": ["Sites are numbered by element in the order of the structure's list, and are given only where an element's atoms differ by 0.05 e or more.", "A Bader charge is not an oxidation state: in a salt it's usually smaller, and in an alloy it also counts how the atoms share the space.", "Our own script averages the atoms' charges, and gives any maximum of the density on a bond between two like atoms of a non-metal or metalloid to those atoms.", "Electrons between the atoms, as in an electride, count as an atom's unless the density has a maximum there."], "caution": "Some of these results are doubtful; see the notes after them.", "structure": {"cell": {"a": 19.987, "b": 3.165, "c": 10.136, "beta": 120.62}, "sites": [["Sc", "4i", 0.1175, 0, 0.4945], ["Mg", "4i", 0.1111, 0, 0.9847], ["Mg", "4i", 0.4462, 0, 0.3199], ["Mg", "4i", 0.4465, 0, 0.822], ["Zr", "4i", 0.2212, 0, 0.3477], ["Zr", "4i", 0.2265, 0, 0.8524]], "relaxed_in": "r²SCAN", "starting_structure": "a calculated one from the Alexandria database"}, "values": {"mean_charges_e": {"Sc": null, "Mg": 0.56, "Zr": -1.13}, "charges_of_unlike_sites_e": {"Mg1": 0.95, "Mg2": 0.68, "Mg3": 0.05, "Zr1": -1.04, "Zr2": -1.21}, "mean_basin_volumes_Å3": {"Sc": 16.7, "Mg": 16.3, "Zr": 34.4}, "electrons_outside_the_atoms_per_formula_unit": null}, "ground_state": {"method": "r²SCAN", "program": "our DFT code", "energy_above_hull_meV_per_atom": 59, "magnetic_order": "none"}, "notes_on_the_results": {"notes": ["The density has maxima away from the nuclei, whose 0.39 electrons per formula unit belong to no atom.", "Some are so faint that a small change of the density could remove them. Sc has +0.96 e with them and about +0.70 without, so its charge is not settled.", "The basins leave out 3% of the cell, where the density is under 0.001 electrons per bohr³ or belongs to no atom."]}, "run_times": {"this_property": ["Our DFT code, r²SCAN single point with Bader charges (12 atoms, 400 k-points): 32 s on 16 vCPUs (AMD EPYC)."]}}